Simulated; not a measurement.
{"formula": "Ni2SnBi", "space_group": "Pmmn", "property": "optical response and colour of a metal", "method": {"name": "r²SCAN", "program": "dft", "known_error": "In our tests on 21 metals, its reflectance near 633 nm missed the measured one by 4 percentage points in the median, but by 19 to 28 in copper, TiN and AuAl₂, and in an earlier test by 38 in VN."}, "notes": ["The spectrum is that of independent particles, without local fields or spin–orbit coupling. The free electrons' damping isn't calculated, but taken as 0.1 eV. The transitions between bands are smeared by 0.1 eV, and their lifetimes, which would smooth peaks and dips, are left out.", "A reflectance is a flat surface's at normal incidence, and the colour is that of its mirror reflection in daylight. They and ε are means over polarisations. The film is free-standing and has that mean ε, and the sunlight is AM1.5G. The sphere is far smaller than the wavelength, and a value for a range is a mean over photon energy. The dip is the lowest clear local minimum from 390 to 750 nm, and its place is only rough.", "The lowest plasmon is taken as the first energy at which ε₁ rises through zero with an ε₂ under 2, or under 5 if that zero is sharp. The strongest peak of energy loss can lie far higher. Over 8 eV ε₁ often grazes zero, so the plasmon can be many eV wide, and another zero could have counted. Its energy hasn't been tested against measurement."], "structure": {"origin_choice": 2, "cell": {"a": 4.028, "b": 5.115, "c": 7}, "sites": [["Ni", "4e", 0.25, 0.5054, 0.2416], ["Sn", "2a", 0.25, 0.25, 0.9217], ["Bi", "2b", 0.25, 0.75, 0.5891]], "relaxed_in": "r²SCAN", "starting_structure": "a guess, made by putting other elements into another crystal's structure, and relaxing or resizing it with learned potentials"}, "values": {"unscreened_plasma_energy_of_free_electrons_eV": 5.47, "least_unscreened_plasma_energy_over_polarisations_eV": 4.47, "polarisation_of_plasmon_and_onset": "along a", "lowest_plasmon_eV": 15.42, "interband_onset_eV": null, "reflectance_percent": {"450 nm": 54, "550 nm": 51, "633 nm": 58, "650 nm": 59}, "permittivity_at_633_nm": {"ε1": -5.7, "ε2": 16}, "dip_in_reflectance": {"wavelength_nm": 520, "reflectance_percent": 51}, "interband_ε2": {"0.5 eV": 92, "0.75 eV": 49, "1 eV": 33, "1.25 eV": 24, "1.5 eV": 22, "2 eV": 15, "3 eV": 18, "5 eV": 6.6}, "plasmonic_quality_−ε1/ε2_at_633_nm": 0.36, "colour_CIELAB": {"L*": 78, "a*": 5, "b*": 0, "C*": 5}, "sunlight_absorbed_by_an_opaque_piece_percent": 35, "daylight_through_a_10_nm_film_percent": 28, "width_of_hyperbolic_range_eV": 0.0, "absorption_of_a_small_sphere_in_water_um2_per_um3": {"400 to 700 nm": 14, "700 to 1350 nm": 4.7}, "mean_interband_ε2_from_800_to_2500_nm": 39}, "ground_state": {"method": "r²SCAN", "program": "dft", "energy_above_hull_meV_per_atom": 42, "magnetic_order": "none"}, "notes_on_the_results": {"notes": ["The free electrons' plasma energy is 5.47 eV (6.4 along a, 4.5 along b and 5.4 along c). The plasmon is given for light polarised along a, where the crystal conducts best. With the transitions between bands, the lowest plasmon lies at 15.42 eV, where that polarisation's ε₁ rises through zero and ε₂, with the free electrons' part, is 0.72.", "Up to 8 eV, the mean ε₂ of the transitions between bands has a local peak of 18 at 3.1 eV. For light polarised along a, the ε₂ of the transitions between bands is already over 1 at 0.3 eV, the lowest energy that is looked at, so no onset is given. A clear window, in which it stays under 1 just above the plasmon, is looked for only where the plasmon lies under 5 eV.", "At 633 nm, by axis, ε is −8.7 + 19i along a, 1.3 + 14i along b and −9.8 + 16i along c. Depending on the polarisation, it reflects 63% along a, 46% along b and 65% along c, a contrast of 19 points.", "The absorption of a small sphere of it in water has no strong, clear peak between 0.5 and 5 eV, but rises to 82 μm² per μm³ by 5 eV. The sphere's plasmon needs ε₁ near −3.5 and a small ε₂.", "From 1.90 eV to 3.12 eV, ε₁ is negative for one polarisation and positive for another. But to count as hyperbolic it has to be larger in size than ε₂ in both, and no such range is 0.05 eV wide. Within that stretch it comes nearest at 2.21 eV, where ε is −5.6 + 16i along a, 4.4 + 13i along b and −5.2 + 15i along c."]}, "run_times": {"this_property": ["r²SCAN single point with independent-particle optics (8 atoms, 420 k-points, 210-point k-mesh for the optics, 131 bands, k·p interpolation between the k-points): 2.0 min on 4 vCPUs (AMD EPYC)."]}}